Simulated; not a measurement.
{"formula": "Na2PO3F", "space_group": "P2_12_12_1", "property": "refractive index and optical absorption", "method": {"name": "r²SCAN by independent particles, moved to HSE06's gap, without excitons, local fields, phonons or spin–orbit coupling", "program": "dft", "known_error": "In our tests on 54 crystals with direct gaps over 1.2 eV, it missed the refractive index measured below the gap by 3% on average, while Abbe numbers were about a quarter too high, and absorption near the edge was often only half the measured."}, "notes": ["The onsets share the error of HSE06's gap. In our tests on 19 crystals other than halides to which it gave over 6 eV, HSE06 missed the measured gap, mostly an edge of absorption, by 0.65 eV on average, and was usually too narrow.", "The remaining notes are on the crystal's structure and ground state.", "The gap in r²SCAN is typically 20 to 30% too narrow, by our tests."], "values": {"refractive_index_at_long_wavelengths": 1.48, "electronic_permittivity": 2.19, "refractive_index_at_589_nm": 1.49, "refractive_index_at_589_nm_by_polarisation": {"along a": 1.5, "along b": 1.47, "along c": 1.49}, "birefringence_at_long_wavelengths": 0.023, "birefringence_at_589_nm": 0.024, "abbe_number": 81, "onset_of_direct_absorption_at_1_per_μm_eV": 7.47, "onset_above_band_gap_eV": 0.9, "onset_of_direct_absorption_at_10_per_μm_eV": 8.57, "direct_absorption_at_589_nm_per_μm": 0, "efficiency_of_an_ideal_solar_cell_0.5_μm_thick_by_direct_absorption_percent": 0.0}, "structure": {"cell": {"a": 5.39, "b": 6.883, "c": 18.934}, "sites": [["Na", "4a", 0.2194, 0.0597, 0.3098], ["Na", "4a", 0.24, 0.7759, 0.1344], ["Na", "4a", 0.2306, 0.4129, 0.4628], ["Na", "4a", 0.2449, 0.2882, 0.1226], ["P", "4a", 0.198, 0.473, 0.7899], ["P", "4a", 0.2475, 0.0254, 0.968], ["O", "4a", 0.0079, 0.0378, 0.4367], ["O", "4a", 0.0251, 0.9567, 0.9262], ["O", "4a", 0.0789, 0.9475, 0.7014], ["O", "4a", 0.1882, 0.3794, 0.3392], ["O", "4a", 0.2135, 0.5214, 0.2144], ["O", "4a", 0.2252, -0.002, 0.0467], ["F", "4a", 0.1856, 0.7314, 0.3185], ["F", "4a", 0.2429, 0.2585, 0.9589]], "relaxed_in": "r²SCAN", "starting_structure": "a calculated one from the Materials Project"}, "ground_state": {"method": "r²SCAN", "program": "dft", "energy_above_hull_meV_per_atom": 15, "magnetic_order": "none"}, "notes_on_the_results": {"notes": ["Every transition is moved up by 1.12 eV, which makes the least direct gap 6.56 eV, as in HSE06. That is also its band gap.", "The transition across r²SCAN's least direct gap, at Γ, is forbidden or nearly so: its Kane energy 2|p|²/m is under 0.01 eV. The first transition at that point whose mean Kane energy is 1 eV or more lies 1.61 eV higher.", "Direct absorption that is under 1 per μm, but can still matter in a thick piece, begins at the least direct gap of 6.56 eV.", "Some polarisation reaches 1 per μm at 7.33 eV, and at 7.72 eV all of them do, a spread of 0.39 eV. By axis, it is first reached at 7.33 eV along a, 7.72 eV along b and 7.59 eV along c.", "Up to 14 eV, the mean ε₂, smoothed by 0.1 eV, has peaks of 2.4 at 11.3 eV and 2.0 at 12.6 eV."]}, "run_times": {"this_property": ["HSE06 single point with band energies (56 atoms, 12 k-points, bands at 7 k-points): 53 s on 32 vCPUs (AMD EPYC).", "r²SCAN single point with independent-particle optics (56 atoms, 24 k-points, 12-point k-mesh for the optics, 348 bands, k·p interpolation between the k-points): 78 s on 16 vCPUs (Intel Xeon).", "r²SCAN single point with independent-particle optics (56 atoms, 24 k-points, 1 k-point for the optics, 100 empty bands): 44 s on 16 vCPUs (AMD EPYC).", "Together these used 61 vCPU-minutes."]}}